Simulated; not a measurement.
{"series": "Knocking F, kicked with any ligands of its own, off bare TiN(100), along the normal, after a modification (6 in the cell, or 8.4 per nm²)", "what_changes": "the modifier, and with it the site", "about": "These values are gathered from the members' own records, and the series may have further members that aren't given here. A pair of members is compared in the methods that have both. The methods disagree on it if two put it in opposite orders, each by more than any stated margin, and it's otherwise too close to tell if one is within that margin. Signs are counted likewise. A percentage is null where the mean size is within the margin. Agreement between methods doesn't show that they're right.", "quantities": [{"quantity": "the least kick that takes it off, in eV", "methods_and_checks": ["Molecular dynamics in r²SCAN in VASP, on few k-points, with each threshold found to within 3%. Where surfaces are compared, each has one site, chosen for its few bonds to the host, and beside a foreign atom if any is. It needn't be the easiest site. A group's atoms all get the same velocity, and the threshold for a recoil of just one of them could be quite different. A sample was searched again in other functionals. Three thresholds in r²SCAN were checked against electron-beam damage. A threshold's largest part is the energy to free an atom, which was checked by 24 elements' cohesive energies, without zero-point or spin–orbit terms. In r²SCAN those are a mean of 0.36 eV (6%) off, and the differences between elements 0.51 eV (25%), of which 94% have the right sign. The three thresholds meet the marks that were set beforehand, and those differences miss theirs, of 20%. Neither check has a surface of this sort, so it's unchecked."], "members": [{"member": "N replaced by 3 F: F from atom 56, with 1 bond to Ti", "note": "Its own record lists doubts.", "r²SCAN": 7.39}, {"member": "added F: F from atom 53, with 1 bond to Ti", "r²SCAN": 6.32}]}, {"quantity": "the frozen removal energy, in eV", "methods_and_checks": ["In VASP, on few k-points. The energy to take the kicked atoms far away with every atom frozen, theirs and the slab's, as single points on the r²SCAN structure. The slab and the free atoms are each neutral, and each the lowest that a few starting spins led to. The other methods start from r²SCAN's electronic states, and only rVV10 has long-range dispersion. Nothing relaxes, so it's more than a desorption energy. It can't be measured."], "members": [{"member": "N replaced by 3 F: F from atom 56, with 1 bond to Ti", "note": "Its own record lists doubts.", "r²SCAN": 6.29, "r²SCAN+rVV10": 6.33, "PBEsol": 6.75, "RPBE": 6.18}, {"member": "added F: F from atom 53, with 1 bond to Ti", "r²SCAN": 5.78, "r²SCAN+rVV10": 5.86, "PBEsol": 6.04, "RPBE": 5.44}], "agreement": {"margin": 0.1, "all methods": {"on_each_member's_sign": {"agree": 2, "disagree": 0}, "on_each_pair's_order": {"agree": 1, "disagree": 0}}, "r²SCAN+rVV10 against r²SCAN": {"on_each_member's_sign": {"agree": 2, "disagree": 0}, "on_each_pair's_order": {"agree": 1, "disagree": 0}, "mean_difference": 0.06, "mean_absolute_difference_as_percent_of_the_mean_size": 1.0, "mean_absolute_difference_in_changes_between_members_as_percent_of_their_mean_size": 7.8}, "PBEsol against r²SCAN": {"on_each_member's_sign": {"agree": 2, "disagree": 0}, "on_each_pair's_order": {"agree": 1, "disagree": 0}, "mean_difference": 0.36, "mean_absolute_difference_as_percent_of_the_mean_size": 6.0, "mean_absolute_difference_in_changes_between_members_as_percent_of_their_mean_size": 39.2}, "RPBE against r²SCAN": {"on_each_member's_sign": {"agree": 2, "disagree": 0}, "on_each_pair's_order": {"agree": 1, "disagree": 0}, "mean_difference": -0.225, "mean_absolute_difference_as_percent_of_the_mean_size": 3.7, "mean_absolute_difference_in_changes_between_members_as_percent_of_their_mean_size": 45.1}}}]}